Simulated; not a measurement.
{"formula": "Tl2TeBr6", "space_group": "P4/mnc", "property": "relaxed structure and ground state", "method": {"name": "PBE+D3", "program": "dft", "in_general": "The crystal is relaxed with density functional theory in a plane-wave PAW code, using PBE+D3, with spin. That is PBE, a GGA functional, with the D3(BJ) correction for dispersion forces. DFT starts from a learned potential's guess (PET-MAD or PET-OMat) where that lies near the starting structure, and from the starting structure too where the guess goes far. A few collinear magnetic orders are tried wherever a moment survives, and the relaxation keeps the starting symmetry unless such an order lowers it. All this is at 0 K, for perfectly ordered crystals, without zero-point energy, spin–orbit coupling or a Hubbard U.", "caveats": ["Spin–orbit coupling, which is left out, may narrow this gap. In our tests on 202 insulators with thallium, pooled over methods from PBE and r²SCAN to hybrids and G₀W₀, it took 0.15 eV off the gap in the median, and up to 1.0."]}, "caution": "Some of these results are doubtful; see the notes after them.", "structure": {"cell": {"a": 7.583, "c": 10.796}, "sites": [["Tl", "4d", 0, 0.5, 0.25], ["Te", "2a", 0, 0, 0], ["Br", "4e", 0, 0, 0.2521], ["Br", "8h", 0.2393, 0.2673, 0]], "relaxed_in": "PBE+D3", "starting_structure": "a measured one from the Crystallography Open Database", "before_relaxation": {"space_group": "P4/mnc", "cell": {"a": 7.468, "c": 10.682}, "sites": [["Tl", "4d", 0, 0.5, 0.25], ["Te", "2a", 0, 0, 0], ["Br", "4e", 0, 0, 0.255], ["Br", "8h", 0.2292, 0.2883, 0]]}}, "values": {"volume_Å3_per_atom": 34.49, "density_g_per_cm3": 5.43, "formation_energy_eV_per_atom": -0.648, "band_gap_eV": 1.9, "least_direct_gap_eV": 2.12, "magnetic_order": "none"}, "measured": ["Measured at an unlisted temperature: a = 7.468 Å and c = 10.682 Å (Journal of Alloys and Compounds 367, 115, 2004; COD 1533512). The relaxed volume is 4.2% larger. In the measured cell, the relaxed fractional coordinates put every atom within 0.18 Å of its measured place."], "notes_on_the_results": {"notes": ["Relaxed Tl₂TeBr₆: space group P4/mnc, 18 atoms in the primitive cell, 34.49 Å³ per atom, 5.43 g/cm³", "Neighbours: Tl has 12 Br (4 at 3.70, 4 at 3.79 and 4 at 3.91 Å) [TlBr₁₂ cuboctahedron]. Te has 6 Br at 2.72 Å [TeBr₆ octahedron]. Br1 has 1 Te at 2.72 Å and 4 Tl at 3.79 Å. Br2 has 1 Te at 2.72 Å and 4 Tl (2 at 3.70 and 2 at 3.91 Å).", "DFT ends in this structure both from the starting structure and from a learned potential's guess.", "Formation energy: −0.648 eV per atom, from hcp Tl (space group P6_3/mmc), trigonal Te (space group P3_121) and solid Br₂ (space group Cmce).", "D3's coefficients for Tl aren't steady in this crystal. As its lengths go from 85% to 102%, their change moves D3's energy by 81 meV per atom, by the program s-dftd3. In our tests of HSE06+D3, crystals in which it moved by over 8 meV per atom typically came out 2% larger in volume than in r²SCAN+rVV10, and others 3% smaller. So this cell and its energy may be false.", "Magnetism: no moments survive from a start with parallel spins.", "Band gap (PBE+D3): 1.90 eV, indirect, from M to R. The least direct gap is 2.12 eV, at R. Spin–orbit coupling, which is left out, may narrow this gap. In our tests on 202 insulators with thallium, pooled over methods from PBE and r²SCAN to hybrids and G₀W₀, it took 0.15 eV off the gap in the median, and up to 1.0."], "on_the_method": {"caveats": ["D3's coefficients for Tl aren't steady in this crystal. As its lengths go from 85% to 102%, their change moves D3's energy by 81 meV per atom, by the program s-dftd3. In our tests of HSE06+D3, crystals in which it moved by over 8 meV per atom typically came out 2% larger in volume than in r²SCAN+rVV10, and others 3% smaller. So this cell and its energy may be false.", "D3's coefficients change steeply with this crystal's size, which may have given it a false cell, energy, modulus or magnetic order."]}}, "run_times": {"this_calculation": ["PBE+D3 single point, 2 runs (18 atoms, spin-polarised): 17 s (3×3×3 k-mesh) and 21 s (18 k-points) on 4 vCPUs (Intel Xeon).", "PBE+D3 relaxation, 3 runs (18 atoms, 18 k-points): from 26 s (6 steps) to 71 s (16 steps) on 4 vCPUs (Intel Xeon), summing to 2.1 min.", "PBE+D3 relaxation (18 atoms, 64 k-points, 2 steps): 5 s on 16 vCPUs (AMD EPYC).", "PBE+D3 single point with band energies, 2 runs (18 atoms, 3×3×3 k-mesh): 25 s (bands at 17 k-points) and 48 s (bands at 29 k-points) on 4 vCPUs (Intel Xeon).", "s-dftd3, D3 dispersion energies at several volumes (18 atoms): 1 s on 4 vCPUs (AMD EPYC).", "Together these used 17 vCPU-minutes."]}}